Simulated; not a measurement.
{"film": "Rh", "face": "Rh(100)", "precursor": "RhCp(CO)2", "co_reactants": ["O2", "H2"], "abbreviations": {"CpH": "cyclopentadiene, C5H6", "Cp": "cyclopentadienyl, C5H5"}, "about": "A calculated cycle of thermal atomic layer deposition (ALD), in growth on one face of the film itself, so it says nothing of nucleation on another material. Its values are calculated, and use a measurement only where they say so. The precursor and the process may never have been tried, and volatility wasn't calculated. * marks an adsorbed species, (g) a gas and (s) a solid. Formulas show which atoms are joined, and no multiple bonds.", "caveat": "In rev-vdW-DF2's tests of this slab with Cl, CO and an adatom, a finer k-mesh than the energies' moved an energy of adsorption by up to 0.01 eV (0.6%), a wider cell (where the site was the same) by 0.007 eV (0.4%), and more held layers by 0.02 eV (1.1%), where the percentages are of those energies' mean size.", "series": ["Thermal ALD on Rh(100) with O2 and then H2, in which the metal's precursor changes", "Thermal ALD on Rh(100) from RhCp(CO)2, in which the co-reactant changes", "Thermal ALD from RhCp(CO)2 and O2 and then H2, in which the film or its face changes"], "conditions": "RhCp(CO)2 at 10 Pa for 2 s, then O2 at 100 Pa for 10 s, then H2 at 100 Pa for 10 s, each followed by 5 s in vacuum.", "method": {"slab": "The slab was cut from the crystal at rev-vdW-DF2's lattice (a = 3.811 Å), and is 7.6 Å thick, with its lowest 60% of atoms held. In rev-vdW-DF2 its surface energy is 14% above that of the lowest face that was tried, (111).", "dft": "Plane-wave PAW DFT in our DFT code. Each adsorbed fragment and each step was calculated alone on a slab about 11 to 14 Å wide. Learned potentials proposed poses and paths, and rev-vdW-DF2 gave the structures and the adsorbates' harmonic vibrations. r²SCAN+rVV10, optB88-vdW and RPBE are single points on those. optB88-vdW is close kin to rev-vdW-DF2, so their agreement shows little. RPBE has no dispersion, and can leave a molecule unbound on those structures, which acts as a false barrier to its landing, so its kinetics means little for bulky precursors.", "network": "The steps were listed by rule: the loss of each ligand, the scissions of small fragments, chosen transfers of H and of ligands, and the ways to volatile products. A step outside that list may be faster. A metal complex or silane that any of our cycles doses is taken only in the pose in which it lands, even where a step makes it on the face. Some have a form that is lower by 0.2 to about 2 eV, so such a step can be far too slow. A larger ligand breaks down only by the one or two routes that a rough search with the learned potential PET-MAD found easiest, and takes H in one order. That choice matters: for one Ru precursor, adding other cycles' carbon fragments cut the growth 7 to 600 times, and the precursor's own deposition thousands of times.", "rates": "Harmonic transition-state theory, on the adsorbates' own modes less a saddle's lowest, with those under 50 cm⁻¹ raised to that, and ideal gases with their full entropy. There's no tunnelling, and equivalent paths count once. Diffusion and a molecule's landing in its adsorbed state are assumed to have no barrier. An atom joins or leaves a solid, with no barrier, as a bare adatom. On a flat face a lone one usually lies well above the solid, so the last ligand may leave more easily at a real step or island. A metal atom can also do so with one of the face's O, as at a kink, and in a further run with one halogen. Either can give etching, which may or may not be real. Where DFT's layers of a compound film's own elements, or of Al or Zn, gather into islands, atoms also pass straight between those and the solids, which can speed etching as well as growth, though a step's values are a lone adatom's. Other atoms first have to leave theirs.", "simulation": "Our own mean-field rate equations, with 15 sites a nm² and nothing fitted to measurements, ran from the clean face for up to 100 cycles. Residues can go on building up for thousands, so even a growth that isn't marked as still changing may later fall, or stop. By-products never return, one with a metal, Si or B but no C or H leaves no faster than its vapour pressure in that functional allows (where it isn't also a reactant, and the calculated solids and 100 Pa of O2 can make it up; RPBE's is often many powers of ten above the others', and can give false etching), and the face keeps its structure. In a cycle, residues stay on top and block the face, and a solid that their chemical potentials favour is only noted. The precursor was also run by itself, on the steps that all its cycles on this face share, and once more with its metal's carbides, nitrides, oxides and phosphides free to grow and one atomic layer of the film within reach. Any carbon of its own can also become graphite, with no barrier, in a third such run, and in no other. In those three its own O, and its N except on a nitride, are crowded as its other fragments are. No other solid has a surface of its own, so the model can miss the growth of an oxide that ends a real window. The cycles ended sooner only where they repeated exactly, or were very slow to integrate. Any others are marked as still changing if their deposit varied by over 5% plus 0.005 atoms a nm² in the last 30, unless they swing. A swing's mean can depend on the time steps. Bare foreign adatoms that are under 1e-20 a site name no solid, unless the face also holds islands of them, or bare carbon chains.", "crowding": "A fragment's binding weakens as in DFT's layers of it, or of one with the same two or more atoms other than H, and steeply beyond the densest, which a small cell can make too sharp for a large ligand. Any other, and NH3, is raised by the layer's spreading pressure times its van der Waals footprint, and if it's volatile by at most its binding. Any attraction in DFT's layers is left out, unless single atoms gather into islands. A gas with a calculated vapour pressure counts as volatile above 1e-4 Pa, a sharp switch that can itself start or stop the growth. Only this cycle's own layers lend their curves, so another cycle on this face may crowd the same fragment differently. A molecule that may lie on top of the layer takes almost no room, so one that evaporates slowly can pile up past a layer. A metal complex's saddle is raised as its reactants are, and any other by the mean of its two sides. There are no hydrogen bonds between unlike species, so NH3 and H2O are hindered too much. In 5678 of our rev-vdW-DF2 calculations of a fragment or a saddle in a layer of another, made after this rule was chosen, the mean rise was 0.52 eV, and 0.80 eV by this rule, whose mean error was 0.50 eV (77% of the rises' mean size). 40% of those layers were of O, CO, Cl or F, and 75% on pure metals. A full layer can jam, since a step's products need their whole size in it, which can give a false lack of growth. Growth can be very sensitive to those sizes: making one residue 7% smaller cut one cycle's a hundredfold, and giving fragments that differ only in H their own sizes, in place of one, moved some onsets by over 200 K, in several functionals alike. The model also assumes that H crowds only H, that bare metal atoms crowd only each other, that a co-reactant's own O, N, halogen, Si, B, Al or Zn species crowd only each other (but for O beside a halide or oxide precursor), and that all the rest crowd each other. In DFT's layers those groups do crowd each other. The assumption stands in for a real layer's defects and for reactions on top of it, so the groups' amounts can add up to more than a real face holds. One further run has a single group. Where a layer was calculated in two cells, and its lone fragment binds more strongly in the wider one than in the narrower, that gain is left out, as is any smaller repulsion."}, "checks_against_measurements": ["This model missed our pass mark against published processes (70% of each outcome right, and temperatures within 50 K, better than guessing their median and 75% in order). So did an earlier version, whose cases guided its changes. It ran at its own doses, on flat faces, and is fitted to no case, but wasn't built blind to any. Growth counted, self-limited or not, at any temperature that the paper tried, unless one foreign solid stayed favoured. The figures are rev-vdW-DF2's. Its new cases are too few for a pass. Of 6 processes that grew the metal, it grew it in 3, but all of those are just old cases with one more dose. In 6 that grew an oxide or a nitride, it grew no metal, but nothing else either. For 7 precursors, its temperatures of decomposition were a mean 219 K from the published ones (42% of the absolute temperature; +162 K with its sign), or 120 K (23%; +40 K) if their carbon can become graphite, against 85 K for guessing their median. Many of the published ones are only upper bounds, and one is disputed. On the old cases, which are no test of the changes, it grew the metal in 19 of the 24 that did (RPBE in 4, and rev-vdW-DF2 in 2 if every adsorbate crowds every other), and wrongly in 3 of the 11 that didn't. It was off by 78 K (16%; +58 K) in 18 lowest reported temperatures of growth, against 47 K for guessing, and by 267 K (50%; +255 K) in 8 of decomposition, or 126 K (24%; +37 K) with graphite, against 86 K. Temperatures outside 50 to 650 °C count as those ends, and without graphite 9 of the 15 precursors didn't decompose below 650 °C. Most of the processes that grew the metal burn the ligands of Ru, Rh or Ir, and none confirms the model's growth from a chloride, or of a silicide or an aluminide.", "The model also missed our pass mark on published processes for Co, Cu, Ni, Pt, W and four nitrides, with no silicide or aluminide among them. They were listed beforehand, but the model was then changed after runs on closely related cycles, and a few weren't calculated. In rev-vdW-DF2 it grew the metal in 13 of 15 that did (7 if every adsorbate crowds every other, and 4 in RPBE), though two of those were only a Cu precursor's own decomposition. The count stayed at 13 until more of nitrogen's steps were added, which made it 14, but that came after these results had been seen, so the gain is no test. It grew the metal in just 2 of 12 more that had been set aside as poorer tests. It grew a conducting nitride in 2 of 10 that did, and only from 450 °C. Of 28 that gave an oxide, another nitride or nothing, it wrongly grew the conductor in 11 (4 with that crowding), and nothing in 14. With O₂ or O₃ as the only co-reactant, all 12 processes of Co, Cu, Ni and W really gave oxides, but it gave the metal in 7. It was off by a mean 122 K (23% of the absolute temperature; +89 K with its sign) in 11 lowest reported temperatures of growth, most of all on the nitrides, against 79 K for guessing their median. In 11 temperatures of decomposition, many only bounds and none on Cu or Ni, it was off by 264 K (51%; +264 K), or 135 K (26%; +84 K) with graphite, against 66 K. Those figures count as 650 °C the 2 that didn't grow below that, and the 7 that didn't decompose (1 with graphite).", "Against the tabulated enthalpies of 26 whole reactions of 12 precursors (halides, carbonyls and RuO₄), for each molecule of precursor, the mean absolute error was 1.57 eV (47% of the mean size) in rev-vdW-DF2, 1.59 (47%) in r²SCAN+rVV10, 1.94 (57%) in optB88-vdW and 1.76 (52%) in RPBE. Every one was too far uphill in every method, so the methods' spread doesn't show this error. VASP repeated three of them in all but RPBE, and was a further 0.05 to 0.36 eV uphill (2% to 13% of the error). In rev-vdW-DF2, 93 differences between them of over 0.3 eV (5.1 on average) were 15% off, and 95% had the right sign. So rev-vdW-DF2 missed our pass mark (0.5 eV and 15%). For 3 that burn two precursors' ligands, the mean absolute error was 5.53 eV (8.9% of the mean size) in rev-vdW-DF2, 4.46 (7.1%) in r²SCAN+rVV10, 5.67 (9.1%) in optB88-vdW and 4.88 (7.8%) in RPBE. So rev-vdW-DF2 missed our pass mark (the same).", "Against 15 barriers of small molecules on Ru, Rh, Ir and NiAl, derived from measurements (three are those of functionals that match molecular beams, one of them RPBE), the mean absolute error was 0.41 eV (46% of the mean size) in rev-vdW-DF2, 0.50 (55%) in r²SCAN+rVV10, 0.35 (39%) in optB88-vdW and 0.16 (18%) in RPBE. On average rev-vdW-DF2 put the 7 from the gas 0.56 eV (77%) too low, the 5 splittings on the surface 0.29 eV (31%) too low and the 3 recombinations 0.28 eV (22%) too high. In rev-vdW-DF2, 29 differences between them of over 0.2 eV (0.87 on average) were 58% off, and 86% had the right sign. So rev-vdW-DF2 missed our pass mark (0.2 eV and 25%, with differences under 50% off and 85% right in sign). RPBE met it. Trends between faces are barely tested. No measured case had a halogen, a precursor or a large ligand, or was on Mo or a silicide.", "Against 9 binding energies of H, O and small molecules on Ru, Rh and Ir, derived from measurements, the mean absolute error was 0.33 eV (29% of the mean size) in rev-vdW-DF2, 0.49 (43%) in r²SCAN+rVV10, 0.33 (29%) in optB88-vdW and 0.29 (25%) in RPBE. In rev-vdW-DF2, all of them were too strong. RPBE's error is mostly that of NH₃ and two alkanes, which it binds too weakly or not at all. In rev-vdW-DF2, 7 differences between them of over 0.2 eV (0.61 on average) were 25% off, and 100% had the right sign. So rev-vdW-DF2 missed our pass mark (0.2 eV and 25%, with differences under 50% off and 85% right in sign). Trends between faces are barely tested. No measured case had a halogen, a precursor or a large ligand, or was on Mo or a compound."], "this_network": {"fragments": 98, "steps": {"with a saddle": 167, "with no saddle on their lowest proposed path": 1, "with an estimated top": 3}, "layers": 12}, "how_steps_are_given": "Each functional's list is the reaction energy and the barrier (electronic, in eV), and log10 of the rate constant per second at 200, 300 and 400 °C. All are for the bare face, and count from reactants that lie apart, so crowding changes them. A rate is the constant times each reactant's coverage, and a landing's is for one site at its dose's pressure. The bonds and the prefactor are rev-vdW-DF2's, and the prefactor goes with the electronic barrier at 300 °C. The lists of fastest steps rank only scissions, chosen transfers and desorption, and not additions or most other reverse steps, which may be faster.", "cycle": {"simulation": "rev-vdW-DF2's at 225 °C", "outcome": "self-limited growth", "its last cycle's balance for each Rh atom, to two figures, without traces but with side reactions, which an endless supply of gas can make huge": "RhCp(CO)2(g) + 1.2 H2(g) + 4.2 O2(g) → Rh(s) + 0.41 CpH(g) + 3 CO2(g) + 2 CO(g) + 2.5 H2O(g)", "route": "One closed route along that cycle's net flows, for one unit of Rh. Others run beside it, so its net reaction needn't be the balance. On balance this route takes up no H2.", "net": {"reaction": "RhCp(CO)2(g) + 11/8 O2(g) → Rh(s) + 3/4 CpH(g) + 5/4 CO2(g) + 2 CO(g) + 1/4 H2O(g)", "electronic energy, and free energy at 200, 300 and 400 °C with each gas at 1 bar, in eV": {"rev-vdW-DF2": [-4.34, -5.64, -5.89, -6.14], "r²SCAN+rVV10": [-4.15, -5.45, -5.7, -5.95], "optB88-vdW": [-4.45, -5.74, -5.99, -6.24], "RPBE": [-4.25, -5.54, -5.79, -6.04]}, "agreement": "The functionals agree on the sign at 300 °C, where they differ by up to 0.29 eV, or 5% of its mean size.", "by_other_methods": {"about": "Enthalpy at 298 K, partly from measurement. The gases and the solid's free atoms are in each method, in Gaussians, with rev-vdW-DF2's vibrations. The atoms condense by their elements' measured enthalpies of sublimation (CRC Handbook, 2000), and a compound forms from its elements in rev-vdW-DF2. It has no spin–orbit coupling, whose lowering of a heavy atom would put deposition further downhill. No rate or simulation uses it. Against the tabulated enthalpies of 12 reductions of gaseous halides and oxides by H₂, the mean absolute error was 0.46 eV (20% of the mean size) in ωB97M-V, 0.55 (23%) in ωB97M(2) and 0.35 (15%) in CCSD(T). So ωB97M-V missed our pass mark (0.5 eV and 15%). On the 26 reactions by which the slabs' methods were checked, the mean absolute error was 0.72 eV (21% of the mean size) in ωB97M-V, 0.85 (25%) in ωB97M(2) and 0.32 (9.4%) in CCSD(T). On the 3 that burn ligands, the mean absolute error was 1.68 eV (2.7% of the mean size) in ωB97M-V, 1.68 (2.7%) in ωB97M(2) and 0.32 (2.1%) in CCSD(T) (on the 1 that gave a value). No scored case had Rh or Ir.", "enthalpy_at_25_°C_eV": {"CCSD(T)": -5.3, "ωB97M-V": -5.66, "ωB97M(2)": -4.95}}}, "doses": [{"dose": "RhCp(CO)2", "sum": "RhCp(CO)2(g) → Rh(s) + 3/4 CpH(g) + 1/4 CHCCHC* + 2 CO(g) + 1/4 C*", "steps": [{"step": "RhCp(CO)2(g) → RhCp(CO)2*", "rev-vdW-DF2": [-4.12, 0.0, 3.7, 3.7, 3.7], "r²SCAN+rVV10": [-4.75, 0.0, 3.7, 3.7, 3.7], "optB88-vdW": [-3.96, 0.0, 3.7, 3.7, 3.7], "RPBE": [-1.67, 0.0, 3.7, 3.7, 3.7]}, {"step": "RhCp(CO)2* → RhCp(CO)* + CO*", "rev-vdW-DF2": [-0.39, 0.14, 11.5, 11.7, 11.9], "r²SCAN+rVV10": [-0.48, 0.13, 11.5, 11.8, 11.9], "optB88-vdW": [-0.39, 0.14, 11.4, 11.7, 11.9], "RPBE": [-0.35, 0.15, 11.4, 11.7, 11.9], "bonds_at_the_saddle": "Rh–C 2.53 Å", "log10_prefactor": 13.0}, {"step": "RhCp(CO)* → Rh(Cp)* + CO*", "rev-vdW-DF2": [0.03, 0.08, 11.9, 12.1, 12.2], "r²SCAN+rVV10": [0.18, 0.18, 11.4, 11.7, 11.9], "optB88-vdW": [-0.09, 0.05, 12.2, 12.3, 12.4], "RPBE": [-0.85, 0.0, 12.7, 12.7, 12.8], "bonds_at_the_saddle": "Rh–O 2.84 Å", "log10_prefactor": 12.8}, {"step": "Rh(Cp)* → Rh* + (Cp)*", "rev-vdW-DF2": [-0.43, 0.63, 5.9, 6.9, 7.6], "r²SCAN+rVV10": [-0.52, 0.53, 6.9, 7.7, 8.3], "optB88-vdW": [-0.39, 0.69, 5.3, 6.4, 7.2], "RPBE": [0.15, 1.29, -1.1, 1.1, 2.7], "bonds_at_the_saddle": "Rh–C 3.10 Å", "log10_prefactor": 12.4}, {"step": "(Cp)* → CHCHCHCHCH*", "times": "1/4", "rev-vdW-DF2": [0.54, 1.02, 2.1, 3.9, 5.2], "r²SCAN+rVV10": [0.43, 1.01, 2.1, 3.9, 5.2], "optB88-vdW": [0.61, 1.06, 1.7, 3.6, 4.9], "RPBE": [0.67, 1.07, 1.6, 3.5, 4.8], "bonds_at_the_saddle": "C–C 2.03 Å", "log10_prefactor": 12.8}, {"step": "CHCHCHCHCH* → CHCHCCHCH* + H*", "times": "1/4", "rev-vdW-DF2": [-0.42, 0.14, 12.4, 12.6, 12.7], "r²SCAN+rVV10": [-0.47, 0.14, 12.5, 12.6, 12.7], "optB88-vdW": [-0.42, 0.17, 12.1, 12.3, 12.5], "RPBE": [-0.39, 0.18, 12.0, 12.2, 12.4], "bonds_at_the_saddle": "C–H 1.53 Å", "log10_prefactor": 13.8}, {"step": "CHCHCCHCH* → CHCHCCHC* + H*", "times": "1/4", "rev-vdW-DF2": [0.38, 0.99, 3.9, 5.5, 6.7], "r²SCAN+rVV10": [0.3, 0.96, 4.2, 5.8, 6.9], "optB88-vdW": [0.46, 1.07, 3.0, 4.8, 6.1], "RPBE": [0.43, 1.03, 3.4, 5.2, 6.4], "bonds_at_the_saddle": "C–H 1.59 Å", "log10_prefactor": 14.2}, {"step": "CHCHCCHC* → CHCCHC* + CH*", "times": "1/4", "rev-vdW-DF2": [-0.61, 0.96, 4.0, 5.7, 6.8], "r²SCAN+rVV10": [-0.67, 1.0, 3.6, 5.3, 6.5], "optB88-vdW": [-0.46, 1.14, 2.1, 4.1, 5.5], "RPBE": [-0.57, 1.03, 3.3, 5.1, 6.3], "bonds_at_the_saddle": "C–C 1.71 Å", "log10_prefactor": 14.1}, {"step": "CO* → CO(g)", "times": "2", "rev-vdW-DF2": [2.12, 2.12, -6.1, -2.3, 0.3], "r²SCAN+rVV10": [2.33, 2.33, -8.4, -4.2, -1.3], "optB88-vdW": [2.06, 2.06, -5.5, -1.8, 0.7], "RPBE": [1.66, 1.66, -1.3, 1.7, 3.7], "log10_prefactor": 16.3}, {"step": "CH* → C* + H*", "times": "1/4", "rev-vdW-DF2": [-0.2, 0.64, 7.6, 8.6, 9.3], "r²SCAN+rVV10": [-0.31, 0.61, 8.0, 9.0, 9.6], "optB88-vdW": [-0.14, 0.74, 6.7, 7.8, 8.7], "RPBE": [-0.11, 0.73, 6.7, 7.9, 8.7], "bonds_at_the_saddle": "C–H 1.39 Å", "log10_prefactor": 14.3}, {"step": "(Cp)* + H* → CpH*", "times": "3/4", "rev-vdW-DF2": [0.73, 0.92, 2.6, 4.4, 5.6], "r²SCAN+rVV10": [0.81, 0.98, 2.0, 3.8, 5.1], "optB88-vdW": [0.69, 0.95, 2.3, 4.1, 5.4], "RPBE": [0.64, 0.89, 2.9, 4.6, 5.8], "bonds_at_the_saddle": "C–H 1.33 Å", "log10_prefactor": 12.5}, {"step": "CpH* → CpH(g)", "times": "3/4", "rev-vdW-DF2": [2.64, 2.64, -10.1, -5.2, -1.8], "r²SCAN+rVV10": [3.05, 3.05, -14.4, -8.8, -4.9], "optB88-vdW": [2.53, 2.53, -8.9, -4.2, -1.0], "RPBE": [1.14, 1.14, 5.9, 8.0, 9.4], "log10_prefactor": 18.0}, {"step": "Rh* → Rh(s)", "reaction_energy_eV": {"rev-vdW-DF2": -0.83, "r²SCAN+rVV10": -0.84, "optB88-vdW": -0.76, "RPBE": -0.67}}]}, {"dose": "O2", "sum": "1/4 CHCCHC* + 11/8 O2(g) + 1/4 C* → 5/4 CO2(g) + 1/4 H2O(g)", "steps": [{"step": "CHCCHC* → CHCCH* + C*", "times": "1/4", "rev-vdW-DF2": [-0.34, 0.83, 4.8, 6.3, 7.3], "r²SCAN+rVV10": [-0.46, 0.79, 5.1, 6.6, 7.6], "optB88-vdW": [-0.3, 0.9, 4.0, 5.6, 6.8], "RPBE": [-0.29, 0.9, 4.0, 5.6, 6.8], "bonds_at_the_saddle": "C–C 1.89 Å", "log10_prefactor": 13.5}, {"step": "O2(g) → O2*", "times": "11/8", "rev-vdW-DF2": [-1.94, 0.0, 5.2, 5.1, 5.1], "r²SCAN+rVV10": [-1.91, 0.0, 5.2, 5.1, 5.1], "optB88-vdW": [-1.97, 0.0, 5.2, 5.1, 5.1], "RPBE": [-1.27, 0.0, 5.2, 5.1, 5.1]}, {"step": "O2* → 2 O*, with no saddle by assumption", "times": "11/8", "note": "Many starts of O2* fell apart as they relaxed on the learned potential PET-MAD, so the simulation lets it split and rejoin with no saddle, beside any path that has one. DFT didn't test that.", "reaction_energy_eV": {"rev-vdW-DF2": -2.43, "r²SCAN+rVV10": -2.73, "optB88-vdW": -2.43, "RPBE": -2.09}}, {"step": "CHCCH* + O* → CHCCHO*", "times": "1/4", "rev-vdW-DF2": [-0.19, 0.95, 2.0, 3.8, 5.0], "r²SCAN+rVV10": [-0.14, 1.1, 0.4, 2.4, 3.9], "optB88-vdW": [-0.2, 0.91, 2.4, 4.1, 5.3], "RPBE": [-0.22, 0.93, 2.2, 4.0, 5.2], "bonds_at_the_saddle": "C–O 2.08 Å", "log10_prefactor": 12.1}, {"step": "CHCCHO* → CHCCO* + H*", "times": "1/4", "rev-vdW-DF2": [-0.02, 0.86, 5.9, 7.3, 8.4], "r²SCAN+rVV10": [0.03, 1.01, 4.3, 6.1, 7.3], "optB88-vdW": [0.0, 0.86, 5.9, 7.3, 8.3], "RPBE": [-0.28, 0.56, 9.1, 9.9, 10.6], "bonds_at_the_saddle": "C–H 1.27 Å", "log10_prefactor": 14.9}, {"step": "CHCCO* → CHC* + CO*", "times": "1/4", "rev-vdW-DF2": [-0.96, 0.43, 9.2, 10.0, 10.5], "r²SCAN+rVV10": [-1.1, 0.4, 9.5, 10.2, 10.7], "optB88-vdW": [-0.93, 0.44, 9.0, 9.8, 10.4], "RPBE": [-0.92, 0.41, 9.4, 10.1, 10.6], "bonds_at_the_saddle": "C–C 1.77 Å", "log10_prefactor": 13.7}, {"step": "CHC* + O* → C2* + OH*", "times": "1/4", "rev-vdW-DF2": [0.81, 1.2, 0.8, 2.8, 4.2], "r²SCAN+rVV10": [0.76, 1.28, -0.1, 2.1, 3.6], "optB88-vdW": [0.76, 1.23, 0.5, 2.5, 4.0], "RPBE": [0.73, 1.21, 0.7, 2.7, 4.2], "bonds_at_the_saddle": "C–H 1.35 Å, H–O 1.28 Å", "log10_prefactor": 13.4}, {"step": "C2* + O* → CCO*", "times": "1/4", "rev-vdW-DF2": [-1.03, 1.5, -3.6, -0.9, 1.0], "r²SCAN+rVV10": [-0.8, 1.73, -6.1, -2.9, -0.7], "optB88-vdW": [-1.02, 1.52, -3.9, -1.1, 0.8], "RPBE": [-1.4, 1.43, -2.9, -0.3, 1.6], "bonds_at_the_saddle": "C–O 1.90 Å", "log10_prefactor": 12.3}, {"step": "CCO* → CO* + C*", "times": "1/4", "rev-vdW-DF2": [-1.09, 0.42, 8.6, 9.3, 9.8], "r²SCAN+rVV10": [-1.26, 0.38, 9.1, 9.7, 10.1], "optB88-vdW": [-1.02, 0.51, 7.6, 8.5, 9.1], "RPBE": [-0.99, 0.48, 8.0, 8.8, 9.4], "bonds_at_the_saddle": "C–C 1.69 Å", "log10_prefactor": 13.0}, {"step": "2 OH* → H2O* + O*", "times": "1/4", "rev-vdW-DF2": [0.34, 0.34, 9.6, 10.1, 10.4], "r²SCAN+rVV10": [0.41, 0.41, 8.8, 9.4, 9.9], "optB88-vdW": [0.37, 0.37, 9.5, 10.0, 10.3], "RPBE": [0.29, 0.29, 9.6, 10.1, 10.4], "bonds_at_the_saddle": "O–H 1.03 Å, H–O 1.56 Å", "log10_prefactor": 13.1}, {"step": "H2O* → H2O(g)", "times": "1/4", "rev-vdW-DF2": [0.52, 0.52, 9.7, 10.5, 11.0], "r²SCAN+rVV10": [0.65, 0.65, 8.3, 9.3, 10.0], "optB88-vdW": [0.53, 0.53, 9.6, 10.4, 10.9], "RPBE": [0.12, 0.12, 13.0, 13.1, 13.1], "log10_prefactor": 15.0}, {"step": "C* + O* → CO*", "times": "3/4", "rev-vdW-DF2": [-0.24, 1.76, -6.1, -2.8, -0.5], "r²SCAN+rVV10": [-0.05, 1.95, -8.1, -4.5, -2.0], "optB88-vdW": [-0.37, 1.76, -6.1, -2.8, -0.5], "RPBE": [-0.64, 1.67, -5.1, -2.0, 0.2], "bonds_at_the_saddle": "C–O 1.87 Å", "log10_prefactor": 12.6}, {"step": "CO* + O* → CO2*", "times": "5/4", "rev-vdW-DF2": [0.68, 0.94, 2.1, 3.9, 5.1], "r²SCAN+rVV10": [0.67, 1.07, 0.8, 2.8, 4.1], "optB88-vdW": [0.71, 0.95, 2.0, 3.8, 5.0], "RPBE": [0.76, 0.96, 2.0, 3.7, 5.0], "bonds_at_the_saddle": "O–C 1.75 Å", "log10_prefactor": 12.1}, {"step": "CO2* → CO2(g)", "times": "5/4", "rev-vdW-DF2": [0.43, 0.43, 11.8, 12.6, 13.1], "r²SCAN+rVV10": [0.75, 0.75, 8.4, 9.8, 10.7], "optB88-vdW": [0.4, 0.4, 12.2, 12.9, 13.1], "RPBE": [-0.47, 0.0, 13.0, 13.1, 13.1], "log10_prefactor": 16.4}, {"step": "H* + O* → OH*", "times": "1/4", "rev-vdW-DF2": [-0.03, 0.83, 4.2, 5.7, 6.7], "r²SCAN+rVV10": [0.03, 0.97, 2.7, 4.4, 5.6], "optB88-vdW": [-0.06, 0.85, 3.9, 5.5, 6.5], "RPBE": [-0.17, 0.78, 4.7, 6.1, 7.1], "bonds_at_the_saddle": "O–H 1.44 Å", "log10_prefactor": 13.0}]}]}, "competing_reactions": {"fastest_steps_of_each_reactant_and_ligand": {"RhCp(CO)2*": [{"step": "RhCp(CO)2* → RhCp(CO)* + CO*", "values": "as above"}, {"step": "RhCp(CO)2* → Rh(CO)2* + (Cp)*", "rev-vdW-DF2": [-0.82, 10.1, 10.6, 11.0], "r²SCAN+rVV10": [-0.84, 0.31, 9.7, 10.3, 10.8], "optB88-vdW": [-0.89, 0.16, 11.3, 11.6, 11.9], "RPBE": [-1.09, 0.03, 12.6, 12.7, 12.8], "bonds_at_the_saddle": "Rh–C 2.49 Å", "log10_prefactor": 13.0}, {"step": "RhCp(CO)2* → Rh(cyclo[CCHCHCHCH])(CO)2* + H*", "rev-vdW-DF2": [-0.58, 0.5, 9.0, 9.7, 10.3], "r²SCAN+rVV10": [-0.66, 0.47, 9.2, 9.9, 10.5], "optB88-vdW": [-0.58, 0.53, 8.6, 9.4, 10.0], "RPBE": [-0.64, 0.37, 10.3, 10.8, 11.2], "bonds_at_the_saddle": "C–H 1.54 Å", "log10_prefactor": 14.1}, {"step": "RhCp(CO)2* → RhCp(CO)2(g)", "rev-vdW-DF2": [4.12, 4.12, -25.5, -17.8, -12.4], "r²SCAN+rVV10": [4.75, 4.75, -32.2, -23.3, -17.1], "optB88-vdW": [3.96, 3.96, -23.8, -16.4, -11.2], "RPBE": [1.67, 1.67, 0.6, 3.8, 6.0], "log10_prefactor": 18.4}], "O2*": [{"step": "O2* → 2 O*", "rev-vdW-DF2": [-2.43, 0.05, 12.0, 12.1, 12.1], "r²SCAN+rVV10": [-2.73, 0.03, 12.1, 12.2, 12.2], "optB88-vdW": [-2.43, 0.04, 12.0, 12.1, 12.1], "RPBE": [-2.09, 0.08, 11.7, 11.8, 11.9], "bonds_at_the_saddle": "O–O 1.38 Å", "log10_prefactor": 12.5}, {"step": "O2* → O2(g)", "rev-vdW-DF2": [1.94, 1.94, -3.6, -0.2, 2.2], "r²SCAN+rVV10": [1.91, 1.91, -3.3, 0.1, 2.5], "optB88-vdW": [1.97, 1.97, -4.0, -0.4, 2.0], "RPBE": [1.27, 1.27, 3.4, 5.7, 7.2], "log10_prefactor": 16.9}], "H2*": [{"step": "H2* → 2 H*", "note": "Its lowest proposed path had no saddle. Any further barrier is the height of a pose on that path over the lowest one.", "rev-vdW-DF2": [-0.99, 0.01, 12.6, 12.7, 12.8], "r²SCAN+rVV10": [-1.2, 0.03, 12.4, 12.5, 12.6], "optB88-vdW": [-0.89, 0.01, 12.6, 12.7, 12.8], "RPBE": [-0.8, 0.0, 13.0, 13.1, 13.1], "log10_prefactor": 12.8}, {"step": "H2* → H2(g)", "rev-vdW-DF2": [0.05, 0.05, 11.3, 11.2, 11.2], "r²SCAN+rVV10": [0.08, 0.08, 11.0, 11.0, 11.0], "optB88-vdW": [0.07, 0.07, 11.1, 11.1, 11.1], "RPBE": [-0.05, 0.0, 12.4, 12.1, 11.9], "log10_prefactor": 11.7}], "(Cp)*": [{"step": "(Cp)* → CHCHCHCHCH*", "values": "as above"}, {"step": "(Cp)* → cyclo[CCHCHCHCH]* + H*", "rev-vdW-DF2": [0.83, 1.32, 0.3, 2.5, 4.1], "r²SCAN+rVV10": [0.79, 1.3, 0.5, 2.7, 4.2], "optB88-vdW": [0.85, 1.41, -0.7, 1.7, 3.4], "RPBE": [0.87, 1.39, -0.4, 1.9, 3.6], "bonds_at_the_saddle": "C–H 1.68 Å", "log10_prefactor": 14.1}, {"step": "(Cp)* + O* → cyclo[CCHCHCHCH]* + OH*", "rev-vdW-DF2": [0.8, 1.25, -0.3, 1.9, 3.4], "r²SCAN+rVV10": [0.82, 1.32, -1.0, 1.3, 2.9], "optB88-vdW": [0.79, 1.29, -0.7, 1.5, 3.1], "RPBE": [0.7, 1.26, -0.3, 1.8, 3.4], "bonds_at_the_saddle": "C–H 1.62 Å, H–O 1.08 Å", "log10_prefactor": 12.9}], "CO*": [{"step": "CO* → CO(g)", "values": "as above"}, {"step": "CO* → C* + O*", "rev-vdW-DF2": [0.24, 2.0, -8.6, -5.0, -2.5], "r²SCAN+rVV10": [0.05, 2.01, -8.7, -5.1, -2.5], "optB88-vdW": [0.37, 2.13, -10.0, -6.1, -3.4], "RPBE": [0.64, 2.31, -11.9, -7.7, -4.8], "bonds_at_the_saddle": "C–O 1.87 Å", "log10_prefactor": 12.6}]}, "the_precursor_alone": {"about": "One dose and purge of the precursor on the clean face at 400 °C, in rev-vdW-DF2's simulation.", "gases_given_off_less_taken_up_per_nm2": {"CO(g)": 6.7, "H2(g)": 5.1, "RhCp(CO)2(g)": -3.3, "CpH(g)": 0.16}, "left_on_each_nm2": {"C*": 5.0, "CCHCHC*": 1.4, "CHCCHC*": 1.3}, "one_of_its_routes": "RhCp(CO)2(g) → Rh(s) + CHCCHC* + 2 CO(g) + 3/2 H2(g) + C*", "steps": [{"step": "RhCp(CO)2(g) → RhCp(CO)2*", "values": "as above"}, {"step": "RhCp(CO)2* → RhCp(CO)* + CO*", "values": "as above"}, {"step": "RhCp(CO)* → Rh(Cp)* + CO*", "values": "as above"}, {"step": "Rh(Cp)* → Rh* + (Cp)*", "values": "as above"}, {"step": "(Cp)* → CHCHCHCHCH*", "values": "as above"}, {"step": "CHCHCHCHCH* → CHCHCCHCH* + H*", "values": "as above"}, {"step": "CHCHCCHCH* → CHCHCCHC* + H*", "values": "as above"}, {"step": "CHCHCCHC* → CHCCHC* + CH*", "values": "as above"}, {"step": "CO* → CO(g)", "times": "2", "values": "as above"}, {"step": "CH* → C* + H*", "values": "as above"}, {"step": "2 H* → H2*, with no saddle by assumption", "times": "3/2", "note": "Many starts of H2* fell apart as they relaxed on the learned potential PET-MAD, so the simulation lets it split and rejoin with no saddle, beside any path that has one. DFT didn't test that.", "reaction_energy_eV": {"rev-vdW-DF2": 0.99, "r²SCAN+rVV10": 1.2, "optB88-vdW": 0.89, "RPBE": 0.8}}, {"step": "H2* → H2(g)", "times": "3/2", "values": "as above"}, {"step": "Rh* → Rh(s)", "values": "as above"}]}, "by_thermodynamics": {"about": "Each reactant's most favourable overall reaction by itself or with the film, whatever its rate, among the calculated solids and this network's gases, by rev-vdW-DF2's free energy at 300 °C.", "RhCp(CO)2": {"reaction": "RhCp(CO)2(g) → Rh(s) + 19/4 C(s) + CO2(g) + 5/4 CH4(g)", "electronic energy, and free energy at 200, 300 and 400 °C with each gas at 1 bar, in eV": {"rev-vdW-DF2": [-3.49, -3.92, -4.01, -4.08], "r²SCAN+rVV10": [-3.61, -4.04, -4.12, -4.2], "optB88-vdW": [-3.52, -3.95, -4.04, -4.11], "RPBE": [-2.49, -2.91, -3.0, -3.07]}, "agreement": "The functionals agree on the sign at 300 °C, where they differ by up to 1.12 eV, or 30% of its mean size."}, "O2": {"reaction": "Rh(s) + O2(g) → RhO2(s)", "electronic energy, and free energy at 200, 300 and 400 °C with each gas at 1 bar, in eV": {"rev-vdW-DF2": [-2.83, -1.84, -1.65, -1.45], "r²SCAN+rVV10": [-3.03, -2.04, -1.85, -1.66], "optB88-vdW": [-3.05, -2.07, -1.87, -1.68], "RPBE": [-1.83, -0.85, -0.65, -0.46]}, "agreement": "The functionals agree on the sign at 300 °C, where they differ by up to 1.22 eV, or 81% of its mean size."}, "H2": "none"}, "decomposition_in_the_gas": {"method": "Single points in Gaussian bases in our DFT code, on PBE0-D3(BJ) structures, for the single steps that a search with the learned potential OrbMol-v2 found likeliest. Saddles have transition-state theory's rates, and bonds that break without one a ceiling, from rejoining at every collision. The rates are for 10 Pa of the vapour in 100 Pa of N2, and are forward ones alone, so less is lost where the products rejoin. Surfaces, chains and routes of several steps aren't counted, and can be far faster. Against 5 measured rates of silanes' and aluminium alkyls' eliminations at high pressure, the rates were off by a mean factor of 18.1 in ωB97M-V, 19.8 in PBE0-D3(BJ) and 86.0 in r²SCAN-D4. As free-energy barriers, in ωB97M-V, 8 differences between them of over 0.2 eV (0.68 on average) were 29% off, and 100% had the right sign. So ωB97M-V missed our pass mark (tenfold, with differences under 50% off and 85% right in sign). No transition metal's rate was checked, nor the slowing at low pressure. These rates aren't in the simulation.", "RhCp(CO)2": {"fastest_at_400_°C": "RhCp(CO)2 → RhCp(CO) + CO", "log10 of a ceiling on the calculated channels' forward rate per second at 200, 300 and 400 °C": {"ωB97M-V": [-5.1, -1.1, 1.8], "PBE0-D3(BJ)": [-8.3, -3.7, -0.5], "r²SCAN-D4": [-9.8, -5.0, -1.6], "ωB97M(2)": [-7.9, -3.4, -0.2], "CCSD(T)": [-7.0, -2.6, 0.5]}}, "O2": {"fastest_at_400_°C": "O2 → 2 O", "log10 of a ceiling on the calculated channels' forward rate per second at 200, 300 and 400 °C": {"ωB97M-V": [-48.3, -38.7, -32.0], "PBE0-D3(BJ)": [-49.1, -39.4, -32.5], "r²SCAN-D4": [-51.4, -41.2, -34.1], "ωB97M(2)": [-47.9, -38.4, -31.7], "CCSD(T)": [-45.8, -36.6, -30.2]}}, "H2": {"fastest_at_400_°C": "H2 → 2 H", "log10 of a ceiling on the calculated channels' forward rate per second at 200, 300 and 400 °C": {"ωB97M-V": [-39.8, -31.6, -25.8], "PBE0-D3(BJ)": [-38.0, -30.1, -24.5], "r²SCAN-D4": [-39.4, -31.3, -25.6], "ωB97M(2)": [-39.8, -31.6, -25.8], "CCSD(T)": [-40.2, -31.9, -26.1]}}}}, "simulated_growth": {"about": "Simulated every 25 °C. Growth is the metal's atoms a nm² in the last cycle, and counts from 0.15. It's unlimited, as in chemical vapour deposition, if it's over 30 or if a dose of the precursor by itself still deposits over a quarter as much after 200 to 1,900 s of it, on the shared steps, which lack any traps or routes that this cycle's add. That deposit may then still be changing, by tenfold or more. What one reactant deposits otherwise is named at about that share, and etching is a net loss of the metal. Such rates assume an endless supply of gas. Self-limited growth needn't be saturated, since the cycle may clear the residues that stop a reactant by itself. A window is where growth is self-limited, the metal's share of the deposit is within 9 at.% of the film's, the precursor doesn't go on depositing with its residues, and no foreign solid is named. One is named only if it's favoured at the end of every dose (in unlimited growth, of the precursor's), among the elements and the incomplete set of compounds, nearly all binary, that were calculated. The face also has to hold over one atom a nm² of each of its foreign elements, even if only in whole ligands, so a solid may be favoured within a window too. Of several, the one that gains most for each of its atoms is named, though another may be more stable. All four functionals put every checked deposition from a halide, a carbonyl or RuO4 too far uphill, by about half of its enthalpy's mean size, so a lack of growth, or etching, may be false even where they agree.", "doubt": "As the precursor lands, a ligand already lets go of much of its hold on the metal, so its binding includes that, and its first barriers aren't those of the whole molecule. Whether a search finds such a form is partly chance, and can make similar precursors' binding differ by over 2 eV. The precursor's carbon has no sink in the model's main runs, so any that stays shuts the face, and limits the growth by assumption. A lack of deposition by the precursor alone, or a window's upper end, is therefore no sign that it's stable. In the other limit, if its carbon can also become graphite with no barrier, which may be too easy, the precursor alone first goes on depositing at 250 °C in rev-vdW-DF2. Only bare C atoms and chains become graphite, so any other fragments can jam the face, and delay that by over 100 K. RhO2 leaves as fast as its vapour pressure in the model allows at 350 to 425 °C in RPBE. That rate is an upper bound, and the pressure can be several powers of ten off, so any etching, onset or end of growth there is unsure. Near or below the simulated amounts of O*, DFT's layers rebuild the face or react, so their saturation is unsure, and a real face may go on reacting.", "rev-vdW-DF2": {"outcomes": {"50 to 650 °C": "self-limited growth"}, "°C": [100, 150, 200, 250, 300, 350, 400], "Rh in a cycle": [0.5, 5.4, 6.2, 5.1, 4.2, 3.7, 3.3], "Rh from the precursor alone, with no sink for its carbon": [0, 0, 0, 0, 0, 0, 0], "Rh from the precursor alone, if its residues can form solids, and its carbon graphite, with no barrier": [0, 0.027, 0.024, 2.4, 43, 60, 72], "still_changing_in_the_last_cycle": "75 °C", "C left in broken ligands by its first dose": [7.2, 17, 17, 17, 17, 16, 16]}, "r²SCAN+rVV10": {"outcomes": {"50 to 650 °C": "self-limited growth"}, "°C": [100, 150, 200, 250, 300, 350, 400], "Rh in a cycle": [4.0, 5.3, 6.7, 5.3, 4.5, 3.9, 3.5], "Rh from the precursor alone, with no sink for its carbon": [0.026, 0, 0, 0, 0, 0, 0], "Rh from the precursor alone, if its residues can form solids, and its carbon graphite, with no barrier": [0.015, 0.014, 0.025, 0.023, 14, 34, 40], "C left in broken ligands by its first dose": [7.2, 11, 16, 17, 17, 16, 16]}, "optB88-vdW": {"outcomes": {"50 to 75 °C": "no growth of Rh", "100 °C": "no growth of Rh, with solid C favoured", "125 to 650 °C": "self-limited growth"}, "°C": [100, 150, 200, 250, 300, 350, 400], "Rh in a cycle": [0, 5.8, 5.4, 4.7, 4.2, 3.9, 3.5], "Rh from the precursor alone, with no sink for its carbon": [0, 0, 0, 0, 0, 0, 0], "Rh from the precursor alone, if its residues can form solids, and its carbon graphite, with no barrier": [0, 0.03, 0.14, 4.9, 40, 83, 120], "still_changing_in_the_last_cycle": "50 and 125 °C", "earlier_cycles_that_did_grow_where_the_last_doesn't,_if_ten_or_more": {"50 °C": 32, "100 °C": 10}, "C left in broken ligands by its first dose": [5.3, 17, 17, 17, 17, 17, 16], "at_100_°C_where_the_cycles_give_no_growth": {"left_on_each_nm2": {"CHCCCH*": 4.1}, "most_limiting_step": "None was confirmed. Making RhCp(CO)2* → RhCp(CO)* + CO* ten times faster both ways raises the growth a few cycles later from 0.0047 to 0.0085, the most of 18 tried that pile up no residue, but that gain fades. Over the last 20 of 200 more cycles the mean growth is 0.0012 with that haste, and 0.0013 without. No other step was followed so long."}}, "RPBE": {"outcomes": {"50 to 100 °C": "no growth of Rh", "125 to 375 °C": "self-limited growth", "400 °C": "no growth of Rh", "425 to 650 °C": "etching"}, "°C": [100, 150, 200, 250, 300, 350, 400], "Rh in a cycle": [0, 1.6, 3.5, 3.2, 2.8, 2.5, -0.11], "Rh from the precursor alone, with no sink for its carbon": [0, 0.0064, 0, 0, 0, 0, 0], "Rh from the precursor alone, if its residues can form solids, and its carbon graphite, with no barrier": [0.011, 0.028, 0.019, 3.8, 49, 130, 900], "C left in broken ligands by its first dose": [5.2, 11, 13, 13, 12, 12, 9.6], "at_100_°C_where_the_cycles_give_no_growth": {"left_on_each_nm2": {"CHCCCH*": 2.5, "CCHCHC*": 1.9}, "most_limiting_step": "None was found within a few cycles, but making (Cp)* + H* → CpH* ten times faster both ways helps later. Over the last 20 of 200 more cycles the mean growth is 6.6e-05 with that haste, and 2.9e-05 without. No other step was followed so long."}}, "rev-vdW-DF2, if every adsorbate crowds every other": {"50 °C": "self-limited growth", "75 °C": "no growth of Rh, with solid C favoured", "100 °C": "self-limited growth, with solid C favoured", "125 to 150 °C": "no growth of Rh, with solid C favoured", "175 °C": "self-limited growth, with solid C favoured", "200 to 650 °C": "self-limited growth"}}, "one_simulated_cycle": {"about": "Cycle 3 of rev-vdW-DF2's simulation at 225 °C, on each nm². Only the largest amounts are given.", "doses": [{"dose": "RhCp(CO)2", "gases_given_off_less_taken_up": {"CO(g)": 11, "RhCp(CO)2(g)": -5.6, "H2(g)": 3.2, "CpH(g)": 2.3}, "left_after_its_purge": {"C*": 2.1, "CHCCHC*": 2.1, "CCHCHCHC*": 1.2}}, {"dose": "O2", "gases_given_off_less_taken_up": {"O2(g)": -24, "CO2(g)": 17, "H2O(g)": 3.9}, "left_after_its_purge": {"O*": 10}}, {"dose": "H2", "gases_given_off_less_taken_up": {"H2(g)": -10, "H2O(g)": 10}, "left_after_its_purge": {}}]}, "simulated_window_up_to_400_°C": {"rev-vdW-DF2": "50 to 400 °C", "r²SCAN+rVV10": "50 to 400 °C", "optB88-vdW": "125 to 400 °C", "RPBE": "125 to 375 °C", "agreement": "All have one, and share 125 to 375 °C.", "rev-vdW-DF2, if every adsorbate crowds every other": "50 and 200 to 400 °C", "what the precursor's own deposition leaves of each window if its carbon can also become graphite with no barrier": {"rev-vdW-DF2": "50 to 225 °C", "r²SCAN+rVV10": "50 to 250 °C", "optB88-vdW": "125 to 225 °C", "RPBE": "125 to 225 °C"}, "caveat": "Within rev-vdW-DF2's window, a long dose of the precursor by itself favours solid C. It might go on decomposing on that solid, which the model can't show, so a real window may end far lower.", "solids_within_a_cycle": "At 225 °C rev-vdW-DF2 favours solid C after RhCp(CO)2, by 1.03 eV an atom; and RhO2 after O2, by 0.50 eV an atom. The model keeps such atoms on top, for another dose to remove, so a real film may be less pure, or that solid."}}